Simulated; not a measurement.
{"formula": "C10H12BrNO3", "space_group": "P2_1", "property": "electric field gradients and quadrupole couplings", "method": {"name": "r²SCAN+rVV10", "program": "dft", "known_error": "In our tests on 74 crystals, 83 quadrupole couplings of various elements lay typically 10% from the measured ones, and within 25% four times in five, though small ones can be far off."}, "notes": ["The gradients are for atoms at rest. Vzz is the tensor's principal value of largest size. A coupling is the size of eQVzz/h, for the isotope's tabulated quadrupole moment Q (Stone, IAEA, INDC(NDS)-0833, 2021). A site's number counts its element's sites in the structure's order.", "Our tests had no ²H, and no ¹⁴N in a molecule. Where water or a CH₃, NH₃ or NH₄ group turns, a measured coupling is an average, and can be far smaller.", "The remaining notes are on the crystal's structure and ground state.", "In a crystal of molecules, the gap in r²SCAN+rVV10 was typically 35 to 45% narrower than by G₀W₀ in our tests."], "caution": "Some of these results are doubtful; see the notes after them.", "structure": {"cell": {"a": 7.563, "b": 7.032, "c": 9.741, "beta": 97.09}, "sites": [["C", "2a", 0.039, 0, 0.4575], ["C", "2a", 0.0512, 0.0414, 0.5978], ["C", "2a", 0.2137, 0.7601, 0.046], ["C", "2a", 0.2193, 0.0367, 0.6723], ["C", "2a", 0.2752, 0.4053, 0.1058], ["C", "2a", 0.336, 0.9434, 0.4661], ["C", "2a", 0.3472, 0.6081, 0.0976], ["C", "2a", 0.3659, 0.9883, 0.6056], ["C", "2a", 0.4138, 0.3201, 0.2153], ["C", "2a", 0.4498, 0.4836, 0.3178], ["H", "2a", 0.0645, 0.5819, 0.354], ["H", "2a", 0.1238, 0.8456, 0.2183], ["H", "2a", 0.1442, 0.4096, 0.1436], ["H", "2a", 0.1426, 0.3073, 0.9358], ["H", "2a", 0.1511, 0.7199, 0.9427], ["H", "2a", 0.2372, 0.0746, 0.7812], ["H", "2a", 0.2822, 0.8965, 0.0376], ["H", "2a", 0.3693, 0.1911, 0.2624], ["H", "2a", 0.3539, 0.48, 0.3936], ["H", "2a", 0.444, 0.9, 0.4093], ["H", "2a", 0.454, 0.606, 0.0306], ["H", "2a", 0.4666, 0.7877, 0.8332], ["O", "2a", 0.0762, 0.7795, 0.1322], ["O", "2a", 0.2664, 0.306, 0.9799], ["O", "2a", 0.4198, 0.6549, 0.2364], ["N", "2a", 0.1741, 0.9495, 0.3921], ["Br", "2a", 0.1861, 0.5202, 0.6537]], "relaxed_in": "r²SCAN+rVV10", "starting_structure": "a measured one from the Crystallography Open Database"}, "values": {"sites": {"C1": {"Vzz_1e21_V_per_m2": -2.73, "asymmetry": 0.43}, "C2": {"Vzz_1e21_V_per_m2": 2.54, "asymmetry": 0.36}, "C3": {"Vzz_1e21_V_per_m2": 3.8, "asymmetry": 0.13}, "C4": {"Vzz_1e21_V_per_m2": 3.87, "asymmetry": 0.05}, "C5": {"Vzz_1e21_V_per_m2": 2.89, "asymmetry": 0.27}, "C6": {"Vzz_1e21_V_per_m2": 2.84, "asymmetry": 0.93}, "C7": {"Vzz_1e21_V_per_m2": 3.9, "asymmetry": 0.05}, "C8": {"Vzz_1e21_V_per_m2": 2.77, "asymmetry": 0.22}, "C9": {"Vzz_1e21_V_per_m2": 0.62, "asymmetry": 0.85}, "C10": {"Vzz_1e21_V_per_m2": 3.52, "asymmetry": 0.25}, "H1": {"Vzz_1e21_V_per_m2": 2.86, "asymmetry": 0.05, "isotope": "2H", "quadrupole_coupling_size_MHz": 0.198, "highest_NQR_line_MHz": 0.151}, "H2": {"Vzz_1e21_V_per_m2": 3.11, "asymmetry": 0.18, "isotope": "2H", "quadrupole_coupling_size_MHz": 0.215, "highest_NQR_line_MHz": 0.171}, "H3": {"Vzz_1e21_V_per_m2": 2.6, "asymmetry": 0.08, "isotope": "2H", "quadrupole_coupling_size_MHz": 0.18, "highest_NQR_line_MHz": 0.138}, "H4": {"Vzz_1e21_V_per_m2": 3.28, "asymmetry": 0.18, "isotope": "2H", "quadrupole_coupling_size_MHz": 0.227, "highest_NQR_line_MHz": 0.18}, "H5": {"Vzz_1e21_V_per_m2": 2.66, "asymmetry": 0.08, "isotope": "2H", "quadrupole_coupling_size_MHz": 0.184, "highest_NQR_line_MHz": 0.142}, "H6": {"Vzz_1e21_V_per_m2": 2.77, "asymmetry": 0.04, "isotope": "2H", "quadrupole_coupling_size_MHz": 0.191, "highest_NQR_line_MHz": 0.146}, "H7": {"Vzz_1e21_V_per_m2": 2.6, "asymmetry": 0.08, "isotope": "2H", "quadrupole_coupling_size_MHz": 0.18, "highest_NQR_line_MHz": 0.139}, "H8": {"Vzz_1e21_V_per_m2": 2.81, "asymmetry": 0.01, "isotope": "2H", "quadrupole_coupling_size_MHz": 0.194, "highest_NQR_line_MHz": 0.146}, "H9": {"Vzz_1e21_V_per_m2": 2.57, "asymmetry": 0.05, "isotope": "2H", "quadrupole_coupling_size_MHz": 0.178, "highest_NQR_line_MHz": 0.136}, "H10": {"Vzz_1e21_V_per_m2": 2.74, "asymmetry": 0.07, "isotope": "2H", "quadrupole_coupling_size_MHz": 0.19, "highest_NQR_line_MHz": 0.145}, "H11": {"Vzz_1e21_V_per_m2": 2.54, "asymmetry": 0.05, "isotope": "2H", "quadrupole_coupling_size_MHz": 0.176, "highest_NQR_line_MHz": 0.134}, "H12": {"Vzz_1e21_V_per_m2": 2.72, "asymmetry": 0.01, "isotope": "2H", "quadrupole_coupling_size_MHz": 0.188, "highest_NQR_line_MHz": 0.142}, "O1": {"Vzz_1e21_V_per_m2": -15.9, "asymmetry": 0.95, "isotope": "17O", "quadrupole_coupling_size_MHz": 9.82, "highest_NQR_line_MHz": 2.62}, "O2": {"Vzz_1e21_V_per_m2": 16.1, "asymmetry": 0.96, "isotope": "17O", "quadrupole_coupling_size_MHz": 9.99, "highest_NQR_line_MHz": 2.66}, "O3": {"Vzz_1e21_V_per_m2": -18.7, "asymmetry": 0.96, "isotope": "17O", "quadrupole_coupling_size_MHz": 11.6, "highest_NQR_line_MHz": 3.08}, "N": {"Vzz_1e21_V_per_m2": -8.45, "asymmetry": 0.1, "isotope": "14N", "quadrupole_coupling_size_MHz": 4.18, "highest_NQR_line_MHz": 3.24}, "Br": {"Vzz_1e21_V_per_m2": 73.5, "asymmetry": 0.11, "Vzz_axis": "towards a neighbouring C", "isotope": "79Br", "quadrupole_coupling_size_MHz": 548, "highest_NQR_line_MHz": 275}}}, "ground_state": {"method": "r²SCAN+rVV10", "program": "dft", "energy_above_hull_meV_per_atom": 269, "magnetic_order": "none"}, "notes_on_the_results": {"notes": ["Among the atoms of Br, Vzz lies along 2 different directions.", "By Löwdin's projections, Br's p orbital along the axis of Vzz holds 1.20 electrons, and the two across it 1.93 each on average. These counts move charge from anions to cations, so they compare only between sites with like neighbours, and to about 0.03 electron. In our tests such counts followed large changes of a gradient, but not always those of about 10%.", "Where the asymmetry is near 1, Vzz's sign and axis say little.", "The remaining notes are on the crystal's structure and ground state.", "Its volume ends 6% smaller than in the measured structure from which it began. The calculation leaves out thermal and zero-point expansion."]}, "run_times": {"this_property": ["r²SCAN+rVV10 single point with electric field gradients (54 atoms, 72 k-points): 21 s on 16 vCPUs (AMD EPYC).", "r²SCAN+rVV10 single point (54 atoms, 72 k-points): 22 s on 16 vCPUs (AMD EPYC).", "Together these used 11 vCPU-minutes."]}}